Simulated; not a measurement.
{"formula": "Cs2ZnGe3S8", "space_group": "P2_1/c", "property": "relaxed structure and ground state", "method": {"name": "revPBE", "program": "dft", "in_general": "The crystal is relaxed with density functional theory in a plane-wave PAW code, using revPBE, a GGA functional, with spin. DFT starts from a learned potential's guess (PET-MAD or PET-OMat) where that lies near the starting structure, and from the starting structure too where the guess goes far. A few collinear magnetic orders are tried wherever a moment survives, and the relaxation keeps the starting symmetry unless such an order lowers it. All this is at 0 K, for perfectly ordered crystals, without zero-point energy, spin–orbit coupling, a Hubbard U or long-range dispersion forces."}, "values": {"volume_Å3_per_atom": 33.93, "density_g_per_cm3": 2.82, "formation_energy_eV_per_atom": -0.718, "band_gap_eV": 2.23, "least_direct_gap_eV": 2.23, "magnetic_order": "none"}, "structure": {"cell": {"a": 7.493, "b": 17.513, "c": 16.602, "beta": 119.29}, "sites": [["Cs", "4e", 0.1504, 0.0672, 0.3897], ["Cs", "4e", 0.2647, 0.6552, 0.469], ["Zn", "4e", 0.2091, 0.142, 0.7316], ["Ge", "4e", 0.311, 0.6452, 0.7809], ["Ge", "4e", 0.4722, 0.0228, 0.2099], ["Ge", "4e", 0.4943, 0.6879, 0.2192], ["S", "4e", 0.1566, 0.6426, 0.8661], ["S", "4e", 0.1883, 0.5455, 0.6759], ["S", "4e", 0.2005, 0.7486, 0.1861], ["S", "4e", 0.3131, 0.0296, 0.8276], ["S", "4e", 0.3124, 0.2461, 0.3264], ["S", "4e", 0.3498, 0.1366, 0.1349], ["S", "4e", 0.3839, 0.5731, 0.1438], ["S", "4e", 0.3523, 0.1433, 0.6309]], "relaxed_in": "revPBE", "starting_structure": "a calculated one from the Open Quantum Materials Database", "before_relaxation": {"space_group": "P2_1/c", "cell": {"a": 7.311, "b": 17.079, "c": 14.728, "beta": 116.02}, "sites": [["Cs", "4e", 0.1329, 0.0613, 0.3893], ["Cs", "4e", 0.2206, 0.6509, 0.4546], ["Zn", "4e", 0.2406, 0.1464, 0.743], ["Ge", "4e", 0.2767, 0.6491, 0.7772], ["Ge", "4e", 0.4628, 0.0204, 0.2021], ["Ge", "4e", 0.4766, 0.6847, 0.2061], ["S", "4e", 0.1095, 0.6475, 0.8701], ["S", "4e", 0.1696, 0.5441, 0.6673], ["S", "4e", 0.1764, 0.7418, 0.175], ["S", "4e", 0.3317, 0.0344, 0.8494], ["S", "4e", 0.3411, 0.2457, 0.3546], ["S", "4e", 0.3617, 0.1408, 0.1315], ["S", "4e", 0.3883, 0.5632, 0.1346], ["S", "4e", 0.3928, 0.149, 0.6312]]}}, "notes_on_the_results": {"notes": ["Relaxed Cs₂ZnGe₃S₈: space group P2_1/c, 56 atoms in the primitive cell, 33.93 Å³ per atom, 2.82 g/cm³", "Neighbours: Cs1 has 8 S at 3.69 to 4.19 Å [1 more S at 4.44 Å]. Cs2 has 8 S at 3.75 to 4.21 Å [2 more S at 4.66 to 4.77 Å]. Zn has 4 S (2 at 2.39 and 2 at 2.41 Å) [ZnS₄ tetrahedron]. Ge1, Ge2 and Ge3 have 4 S at 2.19 to 2.32 Å [GeS₄ tetrahedron, angles 95 to 118°]. S1 and S5 have 1 Ge at 2.19 to 2.22 Å, 1 Zn at 2.39 to 2.41 Å (Ge–S–Zn 102 to 110°) and 2 Cs at 3.69 to 3.84 Å. S2, S3, S6 and S7 have 2 Ge at 2.26 to 2.32 Å (84 to 103° apart) and 2 Cs at 3.76 to 4.21 Å. S4 has 1 Ge at 2.19 Å, 1 Zn at 2.41 Å (Ge–S–Zn 101°) and 3 Cs (1 at 3.96, 1 at 3.97 and 1 at 4.12 Å). S8 has 1 Ge at 2.21 Å, 1 Zn at 2.39 Å (Ge–S–Zn 107°) and 1 Cs at 3.77 Å. The shortest Ge–Ge distance is 3.09 Å and Zn–Ge 3.56 Å.", "DFT ends in this structure both from the starting structure and from a learned potential's guess.", "Formation energy: −0.718 eV per atom, from bcc Cs (space group Im-3m), hcp Zn (space group P6_3/mmc), Ge (space group Fd-3m) and orthorhombic S₈ (space group Fddd).", "Magnetism: no moments survive from a start with parallel spins.", "Band gap (revPBE): 2.23 eV, direct, at Γ."]}, "run_times": {"this_calculation": ["The learned potential PET-MAD, first guess at the structure, which DFT may not use (56 atoms): 15 s on 4 vCPUs (Intel Xeon).", "revPBE single point, 3 runs (56 atoms): from 21 s to 52 s (both of those: 8 k-points, spin-polarised) on 16 vCPUs (Intel Xeon), summing to 1.8 min.", "revPBE relaxation, 4 runs (56 atoms): from 13 s (4 k-points, 2 steps) to 40 s (8 k-points, 10 steps) on 16 vCPUs, summing to 1.9 min.", "revPBE single point with band energies, 2 runs (56 atoms, 6 k-points): 20 s (bands at 5 k-points) and 56 s (bands at 33 k-points) on 16 vCPUs (Intel Xeon).", "Together these used 79 vCPU-minutes."]}}